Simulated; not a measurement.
{"formula": "MnGa2Br6Cl2", "space_group": "C2/m", "property": "effective masses", "method": {"name": "r²SCAN+U+rVV10 without spin–orbit coupling or phonons, as the bare bands' conductivity masses, averaged over each edge's carriers at 300 K", "program": "The DFT code and BoltzTraP2 26.3.1"}, "notes": ["A carrier's mass is the harmonic mean over directions.", "The distance to the next band is the least at one k-point, among the states within 0.1 eV of the edge.", "The moments are held in their order, which a real crystal may have lost at 300 K. Another order, even of nearly the same energy, can halve or double a heavy mass.", "Values are capped at 50 mₑ. A heavier mass is only rough, and the interpolation's noise can make it far too light.", "These masses can depend strongly on the U, and with the same U two codes differed by a quarter in one of our tests. Real carriers in such a crystal may hop as small polarons, which are left out.", "The remaining notes are on the crystal's structure and ground state.", "In our tests on five chlorides and bromides, the gap in r²SCAN with a U was up to 1.5 eV too narrow.", "r²SCAN+U+rVV10 can choose the wrong magnetic order, or give one to a crystal that really has none."], "caution": "Some of these results are doubtful; see the notes after them.", "structure": {"cell": {"a": 13.451, "b": 7.707, "c": 6.289, "beta": 93.3}, "sites": [["Mn", "2a", 0, 0, 0], ["Ga", "4i", 0.1754, 0, 0.6238], ["Br", "4i", 0.1736, 0, 0.2509], ["Br", "8j", 0.0848, 0.2369, 0.7562], ["Cl", "4i", 0.3283, 0, 0.7395]], "relaxed_in": "r²SCAN+U+rVV10 (U = 1.7 eV on Mn)", "starting_structure": "a calculated one from the Open Quantum Materials Database"}, "values": {"electron_mass_mₑ": 0.59, "electron_masses_by_direction_mₑ": {"at 3° from the normal to the bc plane": 0.52, "along b": 0.54, "at 3° from c": 0.76}, "electron_density_of_states_mass_mₑ": 0.56, "effective_density_of_conduction_states_at_300_K_per_cm3": 1.1e+19, "distance_to_the_next_conduction_band_of_its_spin_eV": 0.43, "hole_mass_mₑ": 4.1, "hole_masses_by_direction_mₑ": {"along b": 1.9, "at 18° from [10−1]": 5.2, "at 22° from [101]": "over 50"}, "hole_density_of_states_mass_mₑ": 5.0, "effective_density_of_valence_states_at_300_K_per_cm3": 2.8e+20, "distance_to_the_next_valence_band_of_its_spin_eV": 0.14}, "ground_state": {"method": "r²SCAN+U+rVV10", "program": "dft", "energy_above_hull_meV_per_atom": 9, "magnetic_order": "antiferromagnetic"}, "notes_on_the_results": {"notes": ["Holes: 1.87 mₑ along b, 5.18 at 18° from [10−1] and 260 at 22° from [101], with a harmonic mean of 4.10. Their density-of-states mass, with all bands and valleys, is 4.99 mₑ. At the edge's own wavevector, the next band of its spin lies 0.32 eV lower. Among the states within 0.1 eV of the edge, that vertical distance falls to about 0.14 eV.", "The magnetic cell is twice as large as the crystal's primitive cell. That folds the bands, so the next band can be the same one, brought from another wavevector.", "The remaining notes are on the crystal's structure and ground state.", "The crystal's relaxation moved far from the starting structure."], "on_the_method": {"known_error": "We have no test on magnets or on bands as narrow as its holes', whose masses depend strongly on the functional and the U, and whose real carriers often hop as small polarons."}}, "run_times": {"this_property": ["r²SCAN+U+rVV10 single point with band energies, 5 runs (22 atoms, 72 k-points, spin-polarised): from 40 s (bands at 32 k-points) to 4.9 min (bands at 320 k-points) on 16 vCPUs (Intel Xeon), summing to 13 min.", "BoltzTraP2, band interpolation and Boltzmann transport (22 atoms, 12 bands, 389 irreducible k-points): 5 s on 4 vCPUs (Intel Xeon).", "Together these used 3.6 vCPU-hours."]}}